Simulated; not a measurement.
{"formula": "WB2", "space_group": "P6_3/mmc", "property": "dilute substitutional solute", "of": {"solute": "Ge"}, "method": {"name": "r²SCAN supercell, relaxed in a fixed cell and corrected for its strain", "program": "dft", "known_error": "In pure non-magnetic metals, plain r²SCAN missed 22 measured heats of solution by 0.13 eV on average and up to 0.5, 32 changes of volume by 0.6 Å³ and up to 3.8, with transition metals' the worst, and 18 bindings with a vacancy by 0.07 eV and up to 0.2, and all three heats at saturation were 0.3 to 0.7 eV too high; no compound was checked."}, "notes": ["One atom of Ge took the place of one of B or W in a supercell of 108 atoms that repeats every 9.0 Å, and the atoms were relaxed in the fixed cell. Each of four unlike sites was calculated.", "An element's sites are numbered in the order in which the structure lists them.", "The values leave out spin–orbit coupling.", "The remaining notes are on the crystal's structure and ground state.", "A real form can lie above another if it is made at high pressure or temperature. DFT can also misrank two forms, as r²SCAN puts rutile above anatase, and hcp Co above bcc."], "structure": {"cell": {"a": 3.01, "c": 13.971}, "sites": [["W", "4f", "1/3", "2/3", 0.6354], ["B", "2b", 0, 0, 0.25], ["B", "2c", "1/3", "2/3", 0.25], ["B", "4f", "1/3", "2/3", 0.0232]], "relaxed_in": "r²SCAN", "starting_structure": "a measured one from the Crystallography Open Database"}, "values": {"replaces": "B", "site": ["B", "4f", "1/3", "2/3", 0.0232], "heat_of_solution_from_its_element_eV": 2.83, "chemical_potential_of_the_replaced_atom_for_that_heat_from_its_element_eV": -0.25, "heat_of_solution_at_saturation_eV": 2.83, "change_of_volume_Å3_per_solute_atom": 9.3}, "ground_state": {"method": "r²SCAN", "program": "dft", "energy_above_hull_meV_per_atom": 34, "magnetic_order": "none"}, "notes_on_the_results": {"notes": ["Its heat of solution on B3 is 2.83 eV, counted from Ge (space group Fd-3m). That is for the growth of the host that favours the solute most, with a chemical potential, counted from the element at 0 K, of −0.25 eV for B, in equilibrium with solid WB₃ (structure by analogy) and solid WB from the Materials Project. The heat would be 4.03 eV on W, 6.15 eV on B1 and 6.22 eV on B2, in the growth that favours each. None of the compounds of Ge that were calculated would form first in that growth, so the heat at saturation is the same. The higher the heat at saturation, the less dissolves.", "With the Ge on B3, relaxing moves the nearest atoms: 3 B by 0.20 Å outwards; 1 W by 0.14 Å outwards. The Ge stays on the site, and as nearest neighbours has 3 B at 2.06 Å and 4 W at 2.37 to 2.44 Å. By the cell's stress and the host's bulk modulus, each atom of Ge would swell the crystal by 9.3 Å³, or 101% of a mean atom's volume. For the fixed cell's strain, 0.06 eV has been taken off its energy there. For a large misfit, larger cells changed the heats by up to 0.2 eV in our three tests, and may change them by more. This state has no moments, and no run started with one on the solute.", "On W the Ge would change the volume by +3.1 Å³, and has 10 B at 1.98 to 2.64 Å. On B1 it would change the volume by +12.3 Å³, and has 3 B at 1.92 Å. On B2 it would change the volume by +12.5 Å³, and has 3 B at 1.93 Å.", "No site between the atoms was calculated. Each cell was relaxed again after the Ge had been pushed 0.3 Å off its place, so that no symmetry could hold it. That gained no more than 0.02 eV. A lower form may still have been missed. Zero-point motion and the entropy of vibrations are left out.", "The remaining notes are on the crystal's structure and ground state.", "The crystal lies 34 meV per atom above another structure of this formula, one from our own calculations in space group P6_3/mmc too but with its atoms arranged differently."]}, "run_times": {"this_property": ["Choice of a supercell: 2 s on 16 vCPUs (AMD EPYC).", "r²SCAN single point (12 atoms, 2,205 k-points): 9 s on 16 vCPUs (AMD EPYC).", "r²SCAN single point, 10 runs: from 7 s (12 atoms, 2,205 k-points) to 2.5 min (108 atoms, 245 k-points) on 16 vCPUs (AMD EPYC), summing to 12 min.", "r²SCAN relaxation in a fixed cell, 12 runs (108 atoms, 18 k-points): from 29 s (4 steps) to 91 s (5 steps) on 16 vCPUs (AMD EPYC), summing to 10 min.", "Together these used 6.1 vCPU-hours.", "Its runs, timed or not, include those on the perfect crystal, but not any shared ones behind its elements' energies and its competing phases."]}}